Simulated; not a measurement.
{"formula": "Sc5MoRu6", "space_group": "Immm", "property": "Bader charges", "method": {"name": "r²SCAN, with Bader's analysis of the density", "program": "our DFT code", "known_error": "In our tests on over 100 crystals, our DFT code's and VASP's mean charges of an element differed by 0.01 e in the median, and by about 0.3 e at most, in perchlorates, where our DFT code's match a calculation with all the electrons."}, "notes": ["Sites are numbered by element in the order of the structure's list, and are given only where an element's atoms differ by 0.05 e or more.", "A Bader charge is not an oxidation state: in a salt it's usually smaller, and in an alloy it also counts how the atoms share the space.", "Our own script averages the atoms' charges, and gives any maximum of the density on a bond between two like atoms of a non-metal or metalloid to those atoms.", "Electrons between the atoms, as in an electride, count as an atom's unless the density has a maximum there."], "structure": {"cell": {"a": 4.49, "b": 6.364, "c": 13.42}, "sites": [["Sc", "2a", 0, 0, 0], ["Sc", "4i", 0, 0, 0.3311], ["Sc", "4j", 0.5, 0, 0.1659], ["Mo", "2d", 0.5, 0, 0.5], ["Ru", "4h", 0, 0.2354, 0.5], ["Ru", "8l", 0, 0.2576, 0.1602]], "relaxed_in": "r²SCAN", "starting_structure": "a calculated one from the Alexandria database"}, "values": {"mean_charges_e": {"Sc": 1.5, "Mo": 0.61, "Ru": -1.35}, "charges_of_unlike_sites_e": {"Ru1": -1.22, "Ru2": -1.41}, "mean_basin_volumes_Å3": {"Sc": 9.8, "Mo": 14.6, "Ru": 21.3}}, "ground_state": {"method": "r²SCAN", "program": "our DFT code", "energy_above_hull_meV_per_atom": 0, "magnetic_order": "none"}, "run_times": {"this_property": ["Our DFT code, r²SCAN single point with Bader charges (12 atoms, 480 k-points): 15 s on 16 vCPUs (AMD EPYC)."]}}